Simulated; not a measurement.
{"formula": "Cu3SiO4", "space_group": "I-42m", "property": "quasiparticle band gap", "method": {"name": "G₀W₀ from HSE06, without phonons or spin–orbit coupling", "program": "VASP 6.6.1", "known_error": "In our tests on 15 magnetic insulators of 3d metals, G₀W₀ from HSE06 was within 0.45 eV of the measured gap, mostly an optical one, in five of divalent manganese, and 0.8 to 1.8 eV too wide in the others, but in one more, which r²SCAN leaves nearly without a gap, it was 1.1 eV too narrow."}, "notes": ["The remaining notes are on the crystal's structure and ground state.", "r²SCAN binds monovalent Cu in oxides too weakly against divalent Cu and the metal, by about 0.1 eV for each Cu atom in our test against measurement. So it makes Cu₂O unstable against CuO and Cu, though the real one is stable.", "Without a U, r²SCAN can turn an insulating oxide or halide with moments into a metal.", "r²SCAN can give a metal moments that are too large, or that the real one lacks, and can choose the wrong order."], "caution": "The crystal's structure or ground state is in some doubt; see the notes after the results.", "values": {"band_gap_eV": null}, "structure": {"cell": {"a": 4.44, "c": 8.912}, "sites": [["Cu", "2a", 0, 0, 0], ["Cu", "4d", 0, 0.5, 0.25], ["Si", "2b", 0, 0, 0.5], ["O", "8i", 0.2137, 0.2137, 0.3947]], "relaxed_in": "r²SCAN", "starting_structure": "a calculated one from the Open Quantum Materials Database"}, "ground_state": {"method": "r²SCAN", "program": "our DFT code", "energy_above_hull_meV_per_atom": 144, "band_gap_eV": 0.0, "magnetic_order": "ferromagnetic", "kind_of_order_is_decided_in_this_method": false}, "notes_on_the_results": {"notes": ["G₀W₀ gives no result, since VASP's run in HSE06 ended with no gap, and so would screen the crystal as a metal. The ground state has a gap, so that run settled in another state.", "The remaining notes are on the crystal's structure and ground state.", "The magnetic order is undecided, since the lowest states are too close to rank with confidence.", "The Cu ions lie on a symmetry axis and, by a rough count from the net moment, may have their d level partly filled, and no run started from a Jahn–Teller distortion that alternates from ion to ion. So r²SCAN could have missed a gap that needs such a distortion, or an order of the orbitals or charges."]}, "run_times": {"this_property": ["Our DFT code, HSE06 single point with band energies, 2 runs (8 atoms, 6×6×6 k-mesh, spin-polarised): 42 s (bands at 3 k-points) and 43 s (bands at 8 k-points) on 16 vCPUs (AMD EPYC).", "Our DFT code, PBEsol+U single point, 2 runs (8 atoms, 32 k-points, spin-polarised): 4 to 6 s each on 4 vCPUs (Intel Xeon).", "Our DFT code, PBEsol+U search for the lowest filling of the orbitals (8 atoms, 32 k-points, spin-polarised, light settings): 9 s on 4 vCPUs (Intel Xeon 6975P-C).", "Our DFT code, HSE06 single point with band energies (8 atoms, 6×6×6 k-mesh, bands at 8 k-points, spin-polarised): 2.8 min on 16 vCPUs (Intel Xeon)."]}}